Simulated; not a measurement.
{"material": "GaN with Hf on 18.8% of the cation sites and compensating vacancies on 6.25% of the cation sites, stress-free", "series": ["Wurtzites with 9 Hf on cation sites and 3 cation vacancies, in a cell of 48 formula units, stress-free: the host changes", "GaN with 3n Hf on cation sites and n cation vacancies, in a cell of 48 formula units, stress-free: the number n changes", "GaN with 9 X on cation sites and 3 cation vacancies, in a cell of 48 formula units, stress-free: the element X changes"], "method": "Plane-wave PAW DFT in our DFT code, with static nuclei, in a neutral periodic cell of 48 formula units, Ga36Hf9N48. Structures were searched with the learned potential PET-MAD, which also proposed the steps, and relaxed on r²SCAN+rVV10's forces at the k-point (¼, ¼, ¼). Values in r²SCAN, PBEsol and LDA are each relaxed again in that functional, on its own lattice, and HSE06's are single points on the r²SCAN+rVV10 structures. Energies, gaps and charges are taken on four k-points that include Γ, after a search for lower electronic states, which also tries spin in the main method, and in the others if the gap is narrow. A gap is between the last filled and the first empty level there, a defect's included. The smooth cutoff is centred at 570 eV, or 510 eV in HSE06. The cell's size and c/a are free, and it keeps its hexagonal or cubic shape. The cations are in one fixed quasi-random arrangement. Coordinations are Hoppe's effective ones, with their weighted bond lengths. PET-MAD tried each compensating vacancy or guest anion on each site in turn, separately in each stress-free phase. The layered structure is the wurtzite's own cell, relaxed with each column's mean buckling held at zero, so it needn't be a minimum. Rock salt and zinc blende have a quasi-random arrangement of their own. Two cells' levels are lined up by the mean electrostatic potential at their N atoms. There is no vibrational, surface or interface energy.", "known_errors": ["The checks against measurements give mean differences, for r²SCAN+rVV10 unless another method is named. Our marks were set beforehand. A value's is in brackets, and changes between compositions or stresses have to be within 50% of their size, with 80% going the right way.", "The lattice constant a, against AlScN and GaScN films: 0.8% off on 13 values (mark 1%); the changes are 31% off; 9 of 9 go the right way. This met our marks.", "The ratio c/a, against AlScN, AlBN, GaScN and ZnMgO films: 0.9% off on 20 values (mark 1.5%); the changes are 33% off; 12 of 12 go the right way. This met our marks.", "The HSE06 gap, against AlScN, AlBN, AlYN and ZnMgO films: 12% off on 13 values (mark 10%); the changes are 39% off; 7 of 8 go the right way. This missed our marks.", "The dopant's share past which rock salt is lower than wurtzite, against where it first appears in films: 33% off on 4 values (mark 25%). This missed our marks. It's 49% against 35 to 40% in AlScN, 37% against 58% in ZnMgO, and 19% against 30% in AlCrN.", "Other dopants weren't checked, nor the effects of vacancies or strain.", "VASP's r²SCAN+rVV10 differs by 1% on 7 energies (of 339 meV per formula unit on average).", "In undoped crystals, on 33 energies (of 350 meV per formula unit on average), the differences from the RPA are 3% for r²SCAN+rVV10, 5% for r²SCAN, 9% for PBEsol, 6% for LDA and 4% for HSE06.", "A doped cell's stress-free phases are searched twice, the second time harder. So a lower form may remain.", "Another quasi-random arrangement of the dopants changed 36 energies between phases by 5% on average, and 27 meV per formula unit at most."], "energy_over_the_wurtzite_phase_meV_per_formula_unit": {"layered hexagonal (held flat)": {"r²SCAN+rVV10": 231.8, "r²SCAN": 240.1, "PBEsol": 215.5, "LDA": 222.1, "HSE06": 234.6, "methods_agree_on_the_sign": "yes"}, "rock salt": {"r²SCAN+rVV10": 418.4, "r²SCAN": 469.3, "PBEsol": 391.0, "LDA": 393.3, "HSE06": 470.7, "methods_agree_on_the_sign": "yes"}, "zinc blende": {"r²SCAN+rVV10": 49.2, "r²SCAN": 49.7, "PBEsol": 44.6, "LDA": 44.1, "HSE06": 57.8, "methods_agree_on_the_sign": "yes"}}, "lowest_of_these": {"r²SCAN+rVV10": "wurtzite", "r²SCAN": "wurtzite", "PBEsol": "wurtzite", "LDA": "wurtzite", "HSE06": "wurtzite"}, "changes": {"from": "GaN, stress-free", "the layered hexagonal (held flat) phase's energy over the wurtzite phase's, in meV per formula unit": {"r²SCAN+rVV10": -258.4, "r²SCAN": -255.3, "PBEsol": -252.6, "LDA": -264.9, "HSE06": -255.1, "methods_agree_on_the_sign": "yes"}, "the rock salt phase's energy over the wurtzite phase's, in meV per formula unit": {"r²SCAN+rVV10": -472.9, "r²SCAN": -477.8, "PBEsol": -469.5, "LDA": -487.3, "HSE06": -484.4, "methods_agree_on_the_sign": "yes"}, "the zinc blende phase's energy over the wurtzite phase's, in meV per formula unit": {"r²SCAN+rVV10": 35.5, "r²SCAN": 35.7, "PBEsol": 33.0, "LDA": 33.3, "HSE06": 38.9, "methods_agree_on_the_sign": "yes"}, "the wurtzite phase's gap, in eV": {"r²SCAN+rVV10": -1.08, "r²SCAN": -1.11, "PBEsol": -1.03, "LDA": -1.09, "HSE06": -1.13, "methods_agree_on_the_sign": "yes"}, "the wurtzite phase's last filled and first empty levels, in eV": {"HSE06": [0.96, -0.17]}}, "phases": {"wurtzite": {"search": "PET-MAD relaxed 263 starts, of which 214 kept this phase, and r²SCAN+rVV10 refined 17.", "r²SCAN+rVV10": {"a_A": 3.262, "c_A": 5.153, "c_over_a": 1.58, "mean_u": 0.3948, "least_and_most_buckling_of_a_column_A": [0.06, 0.66], "volume_per_cation_site_A3": 23.74, "by_element": {"Ga": {"coordination": 3.9, "bond_A": 1.948, "bader_charge_e": 1.66}, "Hf": {"coordination": 4.0, "bond_A": 2.05, "bader_charge_e": 2.36}, "N": {"coordination": 3.7, "bond_A": 1.965, "bader_charge_e": -1.69}}}, "r²SCAN": {"a_A": 3.269, "c_A": 5.174}, "PBEsol": {"a_A": 3.266, "c_A": 5.161}, "LDA": {"a_A": 3.237, "c_A": 5.112}, "gap_eV": {"r²SCAN+rVV10": 1.29, "r²SCAN": 1.25, "PBEsol": 0.86, "LDA": 1.04, "HSE06": 2.13}, "lowest_sites_found": [{"what": "cation vacancy", "bonded_sites": ["N", "N", "N", "N"], "nearest_dopant_A": 3.2, "nearest_vacancy_A": 3.3}, {"what": "cation vacancy", "bonded_sites": ["N", "N", "N", "N"], "nearest_dopant_A": 3.2, "nearest_vacancy_A": 4.6}, {"what": "cation vacancy", "bonded_sites": ["N", "N", "N", "N"], "nearest_dopant_A": 3.2, "nearest_vacancy_A": 3.3}]}, "layered hexagonal (held flat)": {"r²SCAN+rVV10": {"a_A": 3.386, "c_A": 4.642, "c_over_a": 1.371, "mean_u": 0.5, "least_and_most_buckling_of_a_column_A": [0.0, 0.0], "volume_per_cation_site_A3": 23.05, "by_element": {"Ga": {"coordination": 3.8, "bond_A": 1.966, "bader_charge_e": 1.69}, "Hf": {"coordination": 4.3, "bond_A": 2.072, "bader_charge_e": 2.37}, "N": {"coordination": 3.7, "bond_A": 1.988, "bader_charge_e": -1.71}}}, "r²SCAN": {"a_A": 3.39, "c_A": 4.671}, "PBEsol": {"a_A": 3.393, "c_A": 4.641}, "LDA": {"a_A": 3.363, "c_A": 4.599}, "gap_eV": {"r²SCAN+rVV10": 1.89, "r²SCAN": 1.88, "PBEsol": 1.44, "LDA": 1.65, "HSE06": 2.68}, "last_filled_and_first_empty_levels'_shifts_from_the_wurtzite_phase_eV": {"HSE06": [-0.59, -0.05]}}, "rock salt": {"search": "PET-MAD relaxed 211 starts, of which 208 kept this phase, and r²SCAN+rVV10 refined 10.", "r²SCAN+rVV10": {"a_A": 4.307, "volume_per_cation_site_A3": 19.98, "by_element": {"Ga": {"coordination": 5.3, "bond_A": 2.091, "bader_charge_e": 1.71}, "Hf": {"coordination": 5.8, "bond_A": 2.17, "bader_charge_e": 2.44}, "N": {"coordination": 5.2, "bond_A": 2.112, "bader_charge_e": -1.74}}}, "r²SCAN": {"a_A": 4.322}, "PBEsol": {"a_A": 4.314}, "LDA": {"a_A": 4.276}, "gap_eV": {"r²SCAN+rVV10": 2.24, "r²SCAN": 2.35, "PBEsol": 1.75, "LDA": 1.79, "HSE06": 2.98}, "last_filled_and_first_empty_levels'_shifts_from_the_wurtzite_phase_eV": {"HSE06": [-0.86, -0.01]}, "lowest_sites_found": [{"what": "cation vacancy", "bonded_sites": ["N", "N", "N", "N", "N", "N"], "nearest_dopant_A": 3.0, "nearest_vacancy_A": 3.0}, {"what": "cation vacancy", "bonded_sites": ["N", "N", "N", "N", "N", "N"], "nearest_dopant_A": 3.0, "nearest_vacancy_A": 3.0}, {"what": "cation vacancy", "bonded_sites": ["N", "N", "N", "N", "N", "N"], "nearest_dopant_A": 3.0, "nearest_vacancy_A": 3.0}]}, "zinc blende": {"search": "PET-MAD relaxed 211 starts, of which 211 kept this phase, and r²SCAN+rVV10 refined 6.", "r²SCAN+rVV10": {"a_A": 4.564, "volume_per_cation_site_A3": 23.76, "by_element": {"Ga": {"coordination": 3.9, "bond_A": 1.95, "bader_charge_e": 1.64}, "Hf": {"coordination": 3.9, "bond_A": 2.043, "bader_charge_e": 2.33}, "N": {"coordination": 3.7, "bond_A": 1.965, "bader_charge_e": -1.67}}}, "r²SCAN": {"a_A": 4.575}, "PBEsol": {"a_A": 4.57}, "LDA": {"a_A": 4.528}, "gap_eV": {"r²SCAN+rVV10": 1.43, "r²SCAN": 1.43, "PBEsol": 1.01, "LDA": 1.17, "HSE06": 2.23}, "last_filled_and_first_empty_levels'_shifts_from_the_wurtzite_phase_eV": {"HSE06": [-0.28, -0.19]}, "lowest_sites_found": [{"what": "cation vacancy", "bonded_sites": ["N", "N", "N", "N"], "nearest_dopant_A": 3.2, "nearest_vacancy_A": 5.6}, {"what": "cation vacancy", "bonded_sites": ["N", "N", "N", "N"], "nearest_dopant_A": 3.2, "nearest_vacancy_A": 3.2}, {"what": "cation vacancy", "bonded_sites": ["N", "N", "N", "N"], "nearest_dopant_A": 3.2, "nearest_vacancy_A": 3.2}]}}, "r²SCAN+rVV10_structure_of_the_wurtzite_phase": {"cell_A": [[9.786, 0.0, 0.0], [0.0, 11.3, 0.0], [0.0, 0.0, 10.307]], "fractional_positions": {"Ga": "0.0022 0.9971 0.0033; 0.1600 0.2465 0.0015; 0.9989 0.1629 0.2550; 0.1533 0.4113 0.2449; 0.9935 0.0020 0.5072; 0.1608 0.2548 0.5065; 0.9975 0.1670 0.7553; 0.1626 0.4148 0.7572; 0.0033 0.5036 0.9985; 0.0029 0.6699 0.2540; 0.1546 0.9154 0.2584; 0.0007 0.5014 0.5078; 0.1634 0.7475 0.5031; 0.9967 0.6664 0.7586; 0.1584 0.9187 0.7550; 0.5038 0.2504 0.0063; 0.3333 0.1790 0.2532; 0.5071 0.2488 0.5018; 0.3290 0.1637 0.7552; 0.3380 0.4773 0.0063; 0.5016 0.9210 0.2626; 0.5047 0.7478 0.5073; 0.5022 0.9178 0.7493; 0.8351 0.2477 0.0005; 0.6625 0.1635 0.2548; 0.6748 0.0002 0.5075; 0.8337 0.2502 0.5072; 0.6698 0.1640 0.7532; 0.8386 0.4187 0.7599; 0.6656 0.5002 0.9970; 0.8510 0.7413 0.0009; 0.8392 0.9167 0.2576; 0.6778 0.5077 0.5100; 0.8340 0.7492 0.5058; 0.6732 0.6750 0.7744; 0.8388 0.9136 0.7516", "Hf": "0.3309 0.0008 0.0151; 0.3304 0.0034 0.4894; 0.4996 0.4165 0.7248; 0.3219 0.6776 0.1572; 0.3442 0.5023 0.4234; 0.3276 0.6704 0.7735; 0.6697 0.9932 0.0022; 0.8260 0.4134 0.2473; 0.6602 0.6726 0.2282", "N": "0.9976 0.0025 0.1941; 0.1606 0.2467 0.1922; 0.9986 0.1671 0.4451; 0.1560 0.4142 0.4387; 0.9965 0.0042 0.6935; 0.1643 0.2489 0.6949; 0.9962 0.1639 0.9437; 0.1640 0.4085 0.9476; 0.9985 0.5044 0.1908; 0.1533 0.7600 0.2076; 0.9973 0.6641 0.4462; 0.1528 0.9156 0.4495; 0.0013 0.4979 0.6948; 0.1565 0.7562 0.6941; 0.0003 0.6573 0.9381; 0.1656 0.9365 0.9361; 0.3260 0.0026 0.2235; 0.5011 0.2253 0.1860; 0.3322 0.1824 0.4441; 0.5127 0.4173 0.4955; 0.3301 0.9993 0.6889; 0.4993 0.2338 0.6935; 0.3312 0.1740 0.9430; 0.5046 0.4089 0.9353; 0.3197 0.4974 0.2127; 0.4926 0.7681 0.2017; 0.3355 0.6763 0.4552; 0.5109 0.9167 0.4529; 0.3204 0.5028 0.6999; 0.5075 0.7517 0.6990; 0.3334 0.6410 0.9633; 0.4959 0.9313 0.9321; 0.6703 0.9958 0.2025; 0.8316 0.2378 0.1915; 0.6703 0.1651 0.4452; 0.8343 0.4169 0.4483; 0.6723 0.9990 0.6967; 0.8321 0.2521 0.6954; 0.6708 0.1680 0.9412; 0.8361 0.4110 0.9492; 0.6652 0.4996 0.1852; 0.8435 0.7568 0.1936; 0.6689 0.6678 0.4388; 0.8346 0.9158 0.4461; 0.6812 0.5112 0.7014; 0.8337 0.7515 0.6934; 0.6815 0.6640 0.9581; 0.8441 0.9094 0.9406"}}, "run_times": ["one phase's search with PET-MAD, and its r²SCAN+rVV10 relaxations in our DFT code, 6 runs (93 atoms): 393 to 2,513 s each on 8 vCPUs (AMD EPYC).", "one route's r²SCAN+rVV10 relaxations and elastic bands in our DFT code, with starts and steps from PET-MAD (93 atoms): 944 s on 8 vCPUs (Intel Xeon).", "r²SCAN+rVV10 single points in our DFT code, with a search for lower electronic states and Bader charges (93 atoms): 3,208 s on 8 vCPUs (Intel Xeon).", "the phases, bands and saddle relaxed again in r²SCAN, in our DFT code, with steps from PET-MAD (93 atoms): 2,007 s on 8 vCPUs (Intel Xeon).", "r²SCAN single points in our DFT code, with a search for lower electronic states (93 atoms): 660 s on 8 vCPUs (Intel Xeon).", "the phases, bands and saddle relaxed again in PBEsol, in our DFT code, with steps from PET-MAD (93 atoms): 919 s on 8 vCPUs (Intel Xeon).", "PBEsol single points in our DFT code, with a search for lower electronic states (93 atoms): 318 s on 8 vCPUs (Intel Xeon).", "the phases, bands and saddle relaxed again in LDA, in our DFT code, with steps from PET-MAD (93 atoms): 551 s on 8 vCPUs (Intel Xeon).", "LDA single points in our DFT code, with a search for lower electronic states (93 atoms): 111 s on 8 vCPUs (AMD EPYC).", "HSE06 single points in our DFT code, with a search for lower electronic states (93 atoms): 3,787 s on 16 vCPUs (Intel Xeon)."]}